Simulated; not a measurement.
{"formula": "LaNiRhSbAs", "space_group": "P4/nmm", "property": "magnetic ground state among collinear orders", "method": {"name": "r²SCAN", "program": "dft", "known_error": "On metals with no moment on V to Ni or in an f shell in our tests, it told rightly whether a magnet has a net moment or is an antiferromagnet in 4 of 7, gave moments to 7 of 18 that have no magnetic order, and made weak magnets' moments several times too large. Its competing phases and elements may have used any of our builds. Put on one zero, their energies agreed within 0.13 meV per atom in nine of ten, but about one magnetic run in fifty ended in another state."}, "notes": ["The moments are spins alone, and a site's is that within a sphere whose radius is about 0.4 of its atom's shortest bond.", "The values with spin–orbit coupling rest on a further run, with no atom moved and the spins started along c. All the others leave it out.", "The polarisation is averaged over about 0.1 eV."], "caution": "Some of these results are doubtful; see the notes after them.", "structure": {"origin_choice": 2, "cell": {"a": 4.41, "c": 9.949}, "sites": [["La", "2c", 0.25, 0.25, 0.2683], ["Ni", "2c", 0.25, 0.25, 0.598], ["Rh", "2a", 0.75, 0.25, 0], ["Sb", "2c", 0.25, 0.25, 0.8547], ["As", "2b", 0.75, 0.25, 0.5]], "relaxed_in": "r²SCAN", "starting_structure": "a calculated one from the Open Quantum Materials Database"}, "values": {"magnetic_order": "ferromagnetic", "kind_of_order_is_decided_in_this_method": false, "net_moment_μB_per_formula_unit": 0.23, "magnetisation_T": 0.028, "site_moments_μB": {"Rh": 0.25}, "spin_polarisation_at_fermi_level_percent": 32, "with_spin_orbit": {"sizes_of_spin_moments_μB": {"Rh": 0.28}, "net_spin_moment_μB_per_formula_unit": 0.28}, "without_it_on_the_same_k_points": {"sizes_of_spin_moments_μB": {"Rh": 0.29}, "net_spin_moment_μB_per_formula_unit": 0.3}, "list_of_orders": [{"order": "spins opposed in none of the Rh–Rh pairs at 3.12 Å and all at 9.95 Å", "energy_meV_per_magnetic_atom": -0.6}, {"order": "parallel spins", "energy_meV_per_magnetic_atom": 0}, {"order": "spins opposed in half of the Rh–Rh pairs at 3.12 Å and none at 9.95 Å", "energy_meV_per_magnetic_atom": 2.0}, {"order": "spins opposed in half of the Rh–Rh pairs at 3.12 Å and all at 9.95 Å", "energy_meV_per_magnetic_atom": 2.5}]}, "ground_state": {"method": "r²SCAN", "program": "dft", "energy_above_hull_meV_per_atom": 0}, "notes_on_the_results": {"notes": ["By their coarse meshes of k-points, the list's energies can be several meV off.", "The magnetic order is undecided, since the lowest states are too close to rank with confidence. The values are for one of them. DFT often gives a metal weak moments that the real one lacks, so this one's may not be real.", "This is the lowest state found from nine collinear starts. The list's distances and energies, per Rh, are from rougher runs with fewer k-points, on the structure relaxed from parallel spins. With the full k-points, and relaxed only where that promised a gain, the best other state lies 0.1 meV per Rh higher. The list leaves out the state without moments, which lies at +4.6."]}}